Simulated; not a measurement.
{"series": "Binding of HO₂⁻, to give Y(III) with n × peroxide, at a net charge of +3 − n", "what_changes": "the number of ligands, n", "about": "These values are gathered from the members' own records, and the series may have further members that aren't given here. A pair of members is compared in the methods that have both. The methods disagree on it if two put it in opposite orders, each by more than any stated margin, and it's otherwise too close to tell if one is within that margin. Signs are counted likewise. A percentage is null where the mean size is within the margin. Agreement between methods doesn't show that they're right.", "quantities": [{"quantity": "log₁₀ K of binding, with 12 outer waters", "methods_and_checks": ["Single points in def2-TZVPD and SMD water, with any CCSD(T) in a local approximation (DLPNO) and near its basis limit, on B3LYP-D4's structures and vibrations of the lowest forms that a learned potential proposed, at 25 °C. Any CCSD(T) has ωB97M-V's outer waters. All methods share their arrangements, which scatter by about 6 kJ/mol a solute, so small differences between members may be chance. Against 553 binding constants that were measured, or follow from measured constants, ωB97M-V's values with 12 outer waters were 2.5 powers of ten off on average (50% of their mean size), with a mean error of +1.8. The other methods' average misses were: PBE0-D3(BJ) 3.3, r²SCAN-D4 2.9, CCSD(T) 2.5 (on 131). Between like-charged cases that differ only in the ion or the ligand, the 2741 changes were off by 67% of their measured mean size, and 92% of the 1754 of a power of ten or more had the right sign. Within one oxidation state, the 2708 changes were off by 67% of their measured mean size, and 92% of the 1736 of a power of ten or more had the right sign. The check of ωB97M-V, whose marks were 2 powers of ten, 50% and 85%, was missed."], "members": [{"member": "n = 1", "note": "[Y(H₂O)₈]³⁺ + HO₂⁻ ⇌ [Y(HO₂)(H₂O)₆]²⁺ + 2 H₂O.", "ωB97M-V": 4.9, "PBE0-D3(BJ)": 6.7, "r²SCAN-D4": 5.4, "CCSD(T)": 7.0}, {"member": "n = 2", "note": "[Y(HO₂)(H₂O)₆]²⁺ + HO₂⁻ ⇌ [Y(HO₂)₂(H₂O)₅]⁺ + H₂O.", "ωB97M-V": 4.4, "PBE0-D3(BJ)": 4.1, "r²SCAN-D4": 4.0, "CCSD(T)": 5.6}, {"member": "n = 3", "note": "[Y(HO₂)₂(H₂O)₅]⁺ + HO₂⁻ ⇌ [Y(HO₂)₃(H₂O)₃] + 2 H₂O.", "ωB97M-V": 5.5, "PBE0-D3(BJ)": 5.9, "r²SCAN-D4": 5.3, "CCSD(T)": 6.8}], "agreement": {"margin": 0.5, "all methods": {"on_each_member's_sign": {"agree": 3, "disagree": 0}, "on_each_pair's_order": {"agree": 1, "disagree": 1, "too_close_to_tell": 1}}, "PBE0-D3(BJ) against ωB97M-V": {"on_each_member's_sign": {"agree": 3, "disagree": 0}, "on_each_pair's_order": {"agree": 1, "disagree": 1, "too_close_to_tell": 1}, "mean_difference": 0.633, "mean_absolute_difference_as_percent_of_the_mean_size": 16.9, "mean_absolute_difference_in_changes_between_members_as_percent_of_their_mean_size": 190.9}, "r²SCAN-D4 against ωB97M-V": {"on_each_member's_sign": {"agree": 3, "disagree": 0}, "on_each_pair's_order": {"agree": 1, "disagree": 0, "too_close_to_tell": 2}, "mean_difference": -0.0333, "mean_absolute_difference_as_percent_of_the_mean_size": 7.4, "mean_absolute_difference_in_changes_between_members_as_percent_of_their_mean_size": 81.8}, "CCSD(T) against ωB97M-V": {"on_each_member's_sign": {"agree": 3, "disagree": 0}, "on_each_pair's_order": {"agree": 1, "disagree": 0, "too_close_to_tell": 2}, "mean_difference": 1.53, "mean_absolute_difference_as_percent_of_the_mean_size": 31.1, "mean_absolute_difference_in_changes_between_members_as_percent_of_their_mean_size": 81.8}}}, {"quantity": "log₁₀ K of binding, with no outer waters", "methods_and_checks": ["Single points in def2-TZVPD and SMD water, with any CCSD(T) in a local approximation (DLPNO) and near its basis limit, on B3LYP-D4's structures and vibrations of the lowest forms that a learned potential proposed, at 25 °C. Each species' form was chosen by ωB97M-V, allowing for outer waters, and so needn't be its lowest without them, or in another method. Against 553 binding constants that were measured, or follow from measured constants, ωB97M-V's values with no outer waters were 9.3 powers of ten off on average (185% of their mean size), with a mean error of +9.3. The other methods' average misses were: PBE0-D3(BJ) 10.0, r²SCAN-D4 10.1, LC-ωPBE-D3(BJ) 10.4, CCSD(T) 9.1 (on 188). Between like-charged cases that differ only in the ion or the ligand, the 2741 changes were off by 121% of their measured mean size, and 93% of the 1754 of a power of ten or more had the right sign. Within one oxidation state, the 2708 changes were off by 120% of their measured mean size, and 93% of the 1736 of a power of ten or more had the right sign. The check of ωB97M-V, whose marks were 2 powers of ten, 50% and 85%, was missed."], "members": [{"member": "n = 1", "note": "[Y(H₂O)₈]³⁺ + HO₂⁻ ⇌ [Y(HO₂)(H₂O)₆]²⁺ + 2 H₂O.", "ωB97M-V": 13.9, "PBE0-D3(BJ)": 14.9, "r²SCAN-D4": 15.3, "LC-ωPBE-D3(BJ)": 14.1, "CCSD(T)": 16.1}, {"member": "n = 2", "note": "[Y(HO₂)(H₂O)₆]²⁺ + HO₂⁻ ⇌ [Y(HO₂)₂(H₂O)₅]⁺ + H₂O.", "ωB97M-V": 9.6, "PBE0-D3(BJ)": 9.3, "r²SCAN-D4": 10.9, "LC-ωPBE-D3(BJ)": 8.6, "CCSD(T)": 10.8}, {"member": "n = 3", "note": "[Y(HO₂)₂(H₂O)₅]⁺ + HO₂⁻ ⇌ [Y(HO₂)₃(H₂O)₃] + 2 H₂O.", "ωB97M-V": 12.3, "PBE0-D3(BJ)": 12.8, "r²SCAN-D4": 13.1, "LC-ωPBE-D3(BJ)": 12.7, "CCSD(T)": 13.6}], "agreement": {"margin": 0.5, "all methods": {"on_each_member's_sign": {"agree": 3, "disagree": 0}, "on_each_pair's_order": {"agree": 3, "disagree": 0}}, "PBE0-D3(BJ) against ωB97M-V": {"on_each_member's_sign": {"agree": 3, "disagree": 0}, "on_each_pair's_order": {"agree": 3, "disagree": 0}, "mean_difference": 0.4, "mean_absolute_difference_as_percent_of_the_mean_size": 5.0, "mean_absolute_difference_in_changes_between_members_as_percent_of_their_mean_size": 30.2}, "r²SCAN-D4 against ωB97M-V": {"on_each_member's_sign": {"agree": 3, "disagree": 0}, "on_each_pair's_order": {"agree": 3, "disagree": 0}, "mean_difference": 1.17, "mean_absolute_difference_as_percent_of_the_mean_size": 9.8, "mean_absolute_difference_in_changes_between_members_as_percent_of_their_mean_size": 14.0}, "LC-ωPBE-D3(BJ) against ωB97M-V": {"on_each_member's_sign": {"agree": 3, "disagree": 0}, "on_each_pair's_order": {"agree": 3, "disagree": 0}, "mean_difference": -0.133, "mean_absolute_difference_as_percent_of_the_mean_size": 4.5, "mean_absolute_difference_in_changes_between_members_as_percent_of_their_mean_size": 32.6}, "CCSD(T) against ωB97M-V": {"on_each_member's_sign": {"agree": 3, "disagree": 0}, "on_each_pair's_order": {"agree": 3, "disagree": 0}, "mean_difference": 1.57, "mean_absolute_difference_as_percent_of_the_mean_size": 13.1, "mean_absolute_difference_in_changes_between_members_as_percent_of_their_mean_size": 23.3}}}, {"quantity": "the product's shortest bond from the centre to that ligand, in Å", "methods_and_checks": ["B3LYP-D4 in C-PCM water, with no outer waters. Each species' form was chosen by ωB97M-V, allowing for outer waters, and so needn't be its lowest without them, or in another method."], "members": [{"member": "n = 1", "note": "In [Y(HO₂)(H₂O)₆]²⁺.", "B3LYP-D4": 2.205}, {"member": "n = 2", "note": "In [Y(HO₂)₂(H₂O)₅]⁺.", "B3LYP-D4": 2.247}, {"member": "n = 3", "note": "In [Y(HO₂)₃(H₂O)₃].", "B3LYP-D4": 2.254}]}]}